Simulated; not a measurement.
{"formula": "La3Pd2Al4", "space_group": "C2/m", "property": "plasma frequency and Fermi velocity", "method": {"name": "r²SCAN", "program": "The DFT code and BoltzTraP2 26.3.1", "known_error": "In our tests on 28 metals, its plasma frequencies missed the measured ones by 13% in the median and were mostly too high, most of all in the magnets Fe and FeSn, at 1.7 and 2.6 times the measured."}, "notes": ["BoltzTraP2 interpolated the bands from 2023 irreducible k-points. The sums over the Fermi surface are at 300 K, without spin–orbit coupling. The plasma frequency is Drude's, unscreened. All electrons are taken to have one mean free path λ, which isn't calculated. Correlations that make electrons heavier are left out."], "values": {"plasma_frequency_eV": 2.45, "rms_fermi_velocity_1e5_m_per_s": 3.64, "resistivity_times_mean_free_path_1e-16_ohm_m2": 31.8, "lowest_plasma_frequency_eV": 1.84, "highest_plasma_frequency_eV": 3.17, "resistivity_times_mean_free_path_along_best_axis_1e-16_ohm_m2": 20.3, "resistivity_times_mean_free_path_along_worst_axis_1e-16_ohm_m2": 52.0}, "structure": {"cell": {"a": 11.413, "b": 4.51, "c": 8.846, "beta": 111.87}, "sites": [["La", "2a", 0, 0, 0], ["La", "4i", 0.3179, 0, 0.3599], ["Pd", "4i", 0.4014, 0, 0.7326], ["Al", "4i", 0.0145, 0, 0.3531], ["Al", "4i", 0.2551, 0, 0.9149]], "relaxed_in": "r²SCAN", "starting_structure": "a calculated one from the Alexandria database"}, "ground_state": {"method": "r²SCAN", "program": "dft", "energy_above_hull_meV_per_atom": 50, "magnetic_order": "none"}, "notes_on_the_results": {"notes": ["The plasma frequency is 3.17 eV along b, 2.14 at 10° from a and 1.84 at 10° from the normal to the ab plane, with a root mean square of 2.45. On their own k-mesh, these sums have 0.41 states per eV and atom at the Fermi level.", "The resistivity times λ is 20.3 × 10⁻¹⁶ Ω m² along b, 38.5 at 12° from a and 52.0 at 12° from the normal to the ab plane, with a harmonic mean of 31.8."]}, "run_times": {"this_property": ["r²SCAN single point with band energies, 8 runs (9 atoms, 240 k-points): from 11 s (bands at 113 k-points) to 32 s (bands at 1,011 k-points) on 16 vCPUs (AMD EPYC), summing to 2.9 min.", "BoltzTraP2, band interpolation and Boltzmann transport, 4 runs (9 atoms, 6 bands): from 2 s (113 irreducible k-points) to 19 s (2,023 irreducible k-points) on 4 vCPUs (AMD EPYC), summing to 27 s.", "Together these used 47 vCPU-minutes."]}}